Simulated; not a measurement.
{"formula": "Ca2Mg2In2N", "space_group": "I4_1/amd", "property": "plasma frequency and Fermi velocity", "method": {"name": "r²SCAN", "program": "The DFT code and BoltzTraP2 26.3.1", "known_error": "In our tests on 28 metals, its plasma frequencies missed the measured ones by 13% in the median and were mostly too high, most of all in the magnets Fe and FeSn, at 1.7 and 2.6 times the measured."}, "notes": ["BoltzTraP2 interpolated the bands from 198 irreducible k-points. The sums over the Fermi surface are at 300 K, without spin–orbit coupling. The plasma frequency is Drude's, unscreened. All electrons are taken to have one mean free path λ, which isn't calculated. Correlations that make electrons heavier are left out."], "structure": {"origin_choice": 2, "cell": {"a": 4.876, "c": 25.252}, "sites": [["Ca", "8e", 0, 0.25, 0.1263], ["Mg", "8e", 0, 0.25, 0.7916], ["In", "8e", 0, 0.25, 0.2846], ["N", "4a", 0, 0.75, 0.125]], "relaxed_in": "r²SCAN", "starting_structure": "a calculated one, made by putting other elements into a structure from the Materials Project or the Crystallography Open Database and relaxing it with the learned potential PET-OMat"}, "values": {"plasma_frequency_eV": 3.39, "rms_fermi_velocity_1e5_m_per_s": 6.86, "resistivity_times_mean_free_path_1e-16_ohm_m2": 32.3, "lowest_plasma_frequency_eV": 2.35, "highest_plasma_frequency_eV": 3.8, "resistivity_times_mean_free_path_along_best_axis_1e-16_ohm_m2": 27.2, "resistivity_times_mean_free_path_along_worst_axis_1e-16_ohm_m2": 51.8}, "ground_state": {"method": "r²SCAN", "program": "dft", "energy_above_hull_meV_per_atom": 42, "magnetic_order": "none"}, "notes_on_the_results": {"notes": ["The plasma frequency is 3.80 eV in the ab plane and 2.35 along c, with a root mean square of 3.39. On their own k-mesh, these sums have 0.20 states per eV and atom at the Fermi level.", "The resistivity times λ is 27.2 × 10⁻¹⁶ Ω m² in the ab plane and 51.8 along c, with a harmonic mean of 32.3."]}, "run_times": {"this_property": ["r²SCAN single point with band energies (14 atoms, 144 k-points, bands at 35 k-points): 21 s on 4 vCPUs (AMD EPYC).", "r²SCAN single point with band energies, 4 runs (14 atoms, 144 k-points): from 10 s (bands at 72 k-points) to 30 s (bands at 320 k-points) on 16 vCPUs (AMD EPYC), summing to 87 s.", "BoltzTraP2, band interpolation and Boltzmann transport, 3 runs (14 atoms, 5 bands): from 7 s (35 irreducible k-points) to 7 s (198 irreducible k-points) on 4 vCPUs (AMD EPYC), summing to 21 s.", "Together these used 26 vCPU-minutes."]}}